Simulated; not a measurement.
{"formula": "RbTlZn2Cl8", "space_group": "P-1", "property": "orbital make-up of the electronic states", "method": {"name": "r²SCAN+rVV10, with Löwdin's projections of the states", "program": "our DFT code", "known_error": "In our tests on 61 crystals, our DFT code and VASP agreed within 0.05 eV on a centre and 1 point on a share nine times in ten, but another choice of orbitals often changes a share by 10 to 60% of itself, and typically moves a centre by 0.1 eV, or by 0.3 for an early metal's d and 0.7 for a metal's p."}, "notes": ["Our DFT code projects the states on free atoms' orbitals, made orthogonal by Löwdin's method, and our own script averages over energy, so counts and shares are approximate.", "A shell's centre is the mean energy of the middle 80% of its filled states, over all its element's atoms, and its marks are the means around their 10% and 90% points. Its count includes its share of the bonds, so a formally empty shell has one too.", "In our tests against measurement (in arXiv:1505.05245 and arXiv:2007.11150), r²SCAN put the d states of Zn and Cd 1.6 to 3.2 eV too high.", "Energies are from the valence-band top, and states are counted down to −17 eV. A shell may have gaps between its marks, so its centre is a mean and needn't be a level. Weight in a distant band can pull a mark far out, and the centre too.", "The shares of the highest filled and the lowest empty state are means over any states that are degenerate with them. Those within 0.3 eV can differ, since a flatter band nearby can outweigh that state.", "The rest of the states lies in shells that aren't named, such as most elements' outer s, or in no orbital, as between the atoms. Most metals' empty p shells aren't projected on, so their neighbours' counts and shares take in part of that weight.", "These states are calculated without spin–orbit coupling, which would split Rb 4p and Tl 6p.", "The remaining notes are on the crystal's structure and ground state.", "The gap of a halide in r²SCAN+rVV10 is typically 25 to 35% too narrow, by our tests."], "caution": "The crystal's structure or ground state is in some doubt; see the notes after the results.", "structure": {"cell": {"a": 5.868, "b": 7.132, "c": 8.888, "alpha": 83.82, "beta": 76.55, "gamma": 63.56}, "sites": [["Rb", "1a", 0, 0, 0], ["Tl", "1b", 0, 0, 0.5], ["Zn", "2i", 0.074, 0.499, 0.8083], ["Cl", "2i", 0.0645, 0.6821, 0.3047], ["Cl", "2i", 0.2825, 0.6855, 0.687], ["Cl", "2i", 0.2952, 0.306, 1.0019], ["Cl", "2i", 0.3847, 0.9903, 0.3346]], "relaxed_in": "r²SCAN+rVV10", "starting_structure": "a calculated one from the Alexandria database"}, "values": {"filled_shells": {"Rb 4p": {"electrons_per_atom": 6.0, "centre_eV": -8.66, "lower_mark_eV": -8.7, "upper_mark_eV": -8.6}, "Tl 6s": {"electrons_per_atom": 1.1, "centre_eV": -5.8, "lower_mark_eV": -12.9, "upper_mark_eV": -3.8}, "Tl 6p": {"electrons_per_atom": 1.3, "centre_eV": null, "lower_mark_eV": null, "upper_mark_eV": -1.5}, "Zn 3d": {"electrons_per_atom": 10.0, "centre_eV": -5.02, "lower_mark_eV": -5.3, "upper_mark_eV": -3.7}, "Cl 3p": {"electrons_per_atom": 5.6, "centre_eV": -1.38, "lower_mark_eV": -3.8, "upper_mark_eV": -0.3}}, "shares_within_0.3_eV_of_the_valence_band_top_percent": {"Cl 3p": 97, "Zn 3d": 2, "the rest": 1}, "shares_within_0.3_eV_of_the_conduction_band_bottom_percent": {"Cl 3p": 49, "Tl 6s": 41, "the rest": 10}, "shares_of_the_highest_filled_state_percent": {"Cl 3p": 97, "Zn 3d": 1, "the rest": 2}, "shares_of_the_lowest_empty_state_percent": {"Cl 3p": 43, "Tl 6s": 37, "the rest": 20}}, "ground_state": {"method": "r²SCAN+rVV10", "program": "our DFT code", "energy_above_hull_meV_per_atom": 47, "magnetic_order": "none"}, "notes_on_the_results": {"notes": ["Part of Tl 6p lies far down, among the s bands, which pull its lower mark down to −13.9 eV, and can pull its centre too, which comes out at −6.94 eV, so neither is given as a value.", "The highest energy at which Rb 4p holds most of the states is −8.59 eV, and the next band begins 2.85 eV above that.", "The remaining notes are on the crystal's structure and ground state.", "The crystal's strongest bonds, judged by their lengths, formed layers before its relaxation, and now form a three-dimensional network."]}, "run_times": {"this_property": ["Our DFT code, r²SCAN+rVV10 single point with density of states (12 atoms, 60 k-points, 693-point k-mesh for the density of states): 95 s on 16 vCPUs (Intel Xeon)."]}}